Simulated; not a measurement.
{"formula": "YRh3Ge2", "space_group": "P6_3/mmc", "property": "plasma frequency and Fermi velocity", "method": {"name": "r²SCAN", "program": "The DFT code and BoltzTraP2 26.3.1", "known_error": "In our tests on 28 metals, its plasma frequencies missed the measured ones by 13% in the median and were mostly too high, most of all in the magnets Fe and FeSn, at 1.7 and 2.6 times the measured."}, "notes": ["BoltzTraP2 interpolated the bands from 108 irreducible k-points. The sums over the Fermi surface are at 300 K, without spin–orbit coupling. The plasma frequency is Drude's, unscreened. All electrons are taken to have one mean free path λ, which isn't calculated. Correlations that make electrons heavier are left out."], "structure": {"cell": {"a": 4.286, "c": 12.278}, "sites": [["Y", "2b", 0, 0, 0.25], ["Rh", "2a", 0, 0, 0], ["Rh", "4f", "1/3", "2/3", 0.1158], ["Ge", "4f", "1/3", "2/3", 0.5888]], "relaxed_in": "r²SCAN", "starting_structure": "a calculated one from the Alexandria database"}, "values": {"plasma_frequency_eV": 5.04, "rms_fermi_velocity_1e5_m_per_s": 6.62, "resistivity_times_mean_free_path_1e-16_ohm_m2": 13.5, "lowest_plasma_frequency_eV": 3.87, "highest_plasma_frequency_eV": 5.54, "resistivity_times_mean_free_path_along_best_axis_1e-16_ohm_m2": 11.1, "resistivity_times_mean_free_path_along_worst_axis_1e-16_ohm_m2": 23.7}, "ground_state": {"method": "r²SCAN", "program": "dft", "energy_above_hull_meV_per_atom": 37, "magnetic_order": "none"}, "notes_on_the_results": {"notes": ["The plasma frequency is 5.54 eV in the ab plane and 3.87 along c, with a root mean square of 5.04. On their own k-mesh, these sums have 0.36 states per eV and atom at the Fermi level.", "The resistivity times λ is 11.1 × 10⁻¹⁶ Ω m² in the ab plane and 23.7 along c, with a harmonic mean of 13.5.", "The remaining notes are on the crystal's structure and ground state.", "The crystal lies 37 meV per atom above another structure of this formula, one built by analogy with a form of YRh₃Si₂, in space group Imma."]}, "run_times": {"this_property": ["r²SCAN single point with band energies (12 atoms, 324 k-points, bands at 48 k-points): 10 s on 4 vCPUs (AMD EPYC).", "r²SCAN single point with band energies, 2 runs (12 atoms, 324 k-points): 17 s (bands at 108 k-points) and 29 s (bands at 320 k-points) on 16 vCPUs (Intel Xeon).", "BoltzTraP2, band interpolation and Boltzmann transport, 2 runs (12 atoms, 6 bands): 8 s (48 irreducible k-points) and 14 s (108 irreducible k-points) on 4 vCPUs (AMD EPYC).", "Together these used 14 vCPU-minutes."]}}